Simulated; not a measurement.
{"formula": "AgSnTeO6", "space_group": "C2/c", "property": "orbital make-up of the electronic states", "method": {"name": "r²SCAN, with Löwdin's projections of the states", "program": "our DFT code", "known_error": "In our tests on 61 crystals, our DFT code and VASP agreed within 0.05 eV on a centre and 1 point on a share nine times in ten, but another choice of orbitals often changes a share by 10 to 60% of itself, and typically moves a centre by 0.1 eV, or by 0.3 for an early metal's d and 0.7 for a metal's p."}, "notes": ["Our DFT code projects the states on free atoms' orbitals, made orthogonal by Löwdin's method, and our own script averages over energy, so counts and shares are approximate.", "A shell's centre is the mean energy of the middle 80% of its filled states, over all its element's atoms, and its marks are the means around their 10% and 90% points. Its count includes its share of the bonds, so a formally empty shell has one too.", "What a shell has below the lowest energy that is counted, as in the 2s bands of N, O and F, is left out, so its count can be short.", "Energies are from the valence-band top, and states are counted down to −12 eV, or −17 for Sn 5s and Te 5s. A shell may have gaps between its marks, so its centre is a mean and needn't be a level. Weight in a distant band can pull a mark far out, and the centre too.", "The shares of the highest filled and the lowest empty state are means over any states that are degenerate with them. Those within 0.3 eV can differ, since a flatter band nearby can outweigh that state.", "The rest of the states lies in shells that aren't named, such as most elements' outer s, or in no orbital, as between the atoms. Most metals' empty p shells aren't projected on, so their neighbours' counts and shares take in part of that weight.", "These states are calculated without spin–orbit coupling, which would split Sn 5p and Te 5p.", "The remaining notes are on the crystal's structure and ground state.", "r²SCAN can choose the wrong magnetic order, or give one to a crystal that really has none."], "caution": "The crystal's structure or ground state is in some doubt; see the notes after the results.", "values": {"filled_shells": {"Ag 4d": {"electrons_per_atom": 9.4, "centre_eV": -2.6, "lower_mark_eV": -4.5, "upper_mark_eV": -0.8}, "Sn 5s": {"electrons_per_atom": 0.6, "centre_eV": -6.9, "lower_mark_eV": -9.3, "upper_mark_eV": -5.2}, "Sn 5p": {"electrons_per_atom": 0.9, "centre_eV": -4.4, "lower_mark_eV": -6.2, "upper_mark_eV": -2.3}, "Te 5s": {"electrons_per_atom": 0.7, "centre_eV": -9.94, "lower_mark_eV": -10.3, "upper_mark_eV": -8.5}, "Te 5p": {"electrons_per_atom": 1.3, "centre_eV": -5.71, "lower_mark_eV": -6.4, "upper_mark_eV": -3.5}, "O 2p": {"electrons_per_atom": 5.0, "centre_eV": -2.98, "lower_mark_eV": -6.3, "upper_mark_eV": -0.9}}, "shares_within_0.3_eV_of_the_valence_band_top_percent": {"O 2p": 60, "Ag 4d": 34, "the rest": 4}, "shares_within_0.3_eV_of_the_conduction_band_bottom_percent": {"Ag 4d": 47, "O 2p": 46, "Te 5p": 1, "the rest": 5}, "shares_of_the_highest_filled_state_percent": {"O 2p": 61, "Ag 4d": 35, "the rest": 4}, "shares_of_the_lowest_empty_state_percent": {"Ag 4d": 49, "O 2p": 42, "Te 5p": 1, "Sn 5s": 1, "Sn 5p": 1, "Te 5s": 1, "the rest": 6}}, "structure": {"cell": {"a": 5.2, "b": 9.409, "c": 9.543, "beta": 91.58}, "sites": [["Ag", "4a", 0, 0, 0], ["Sn", "4e", 0, 0.3049, 0.25], ["Te", "4e", 0, 0.6352, 0.25], ["O", "8f", 0.1466, 0.4796, 0.36], ["O", "8f", 0.1772, 0.2248, 0.8605], ["O", "8f", 0.1978, 0.149, 0.3668]], "relaxed_in": "r²SCAN", "starting_structure": "a calculated one from the Alexandria database"}, "ground_state": {"method": "r²SCAN", "program": "our DFT code", "energy_above_hull_meV_per_atom": 40, "magnetic_order": "antiferromagnetic"}, "notes_on_the_results": {"notes": ["The remaining notes are on the crystal's structure and ground state.", "The crystal's relaxation began in space group P-31c with 18 atoms in the primitive cell, and didn't keep that symmetry.", "Against the structure on which the magnetic orders were first compared, the lowest one's relaxation strains the crystal by up to 2.6% and shifts atoms by up to 0.35 Å.", "Without a U, the gap in r²SCAN of a compound with moments on an open d shell can be several times too narrow."]}, "run_times": {"this_property": ["Our DFT code, r²SCAN single point with density of states (36 atoms, 96 k-points, 539-point k-mesh for the density of states, spin-polarised): 14 min on 16 vCPUs (AMD EPYC)."]}}